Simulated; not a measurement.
{"formula": "Sr2Au3Sb", "space_group": "Fmmm", "property": "relaxed structure and formation energy", "method": {"name": "r²SCAN", "program": "dft", "known_error": "On alloys and other crystals with few anions or none in our tests, it missed measured formation enthalpies by 0.05 eV per atom and volumes by 1.5% on average. Its competing phases and elements may have used any of our builds. Put on one zero, their energies agreed within 0.13 meV per atom in nine of ten, but about one magnetic run in fifty ended in another state."}, "notes": ["A learned potential took the relaxation's first steps, and DFT finished it. No distortion of lower symmetry was looked for, except any that an order of spins or orbitals brings, so the crystal may be unstable against one.", "The values with spin–orbit coupling rest on a further run, with no atom moved. All the others leave it out.", "The hull is built from a list of measured and predicted phases of these elements, in the same method. Most of those were relaxed by a learned potential and then loosely by DFT, which in a few left the potential's cell as it was.", "In our tests the cohesive energies of 22 transition metals missed by 0.4 eV per atom on average, and a compound carries its elements' errors in proportion.", "The states at the Fermi level are averaged over about 0.1 eV.", "A label such as Sr1 counts that element's sites, in the structure's order.", "The formation energy is relative to fcc Sr (ferromagnetic in r²SCAN, unlike the real metal; the moments lower that metal by about 8 meV per Sr atom), fcc Au and rhombohedral Sb.", "Our list of phases has no other structure of this formula, so none was compared."], "values": {"formation_energy_eV_per_atom": -0.863, "energy_above_hull_meV_per_atom": 43, "cohesive_energy_eV_per_atom": 3.6, "band_gap_eV": 0.0, "states_at_fermi_level_per_eV_per_atom": 0.33, "unenhanced_sommerfeld_coefficient_mJ_per_K2_per_mol_of_atoms": 0.79, "density_g_per_cm3": 9.13, "volume_Å3_per_atom": 26.9, "magnetic_order": "none", "formation_energy_with_spin_orbit_eV_per_atom": -0.859, "band_gap_with_spin_orbit_eV": 0.0, "states_at_fermi_level_with_spin_orbit_per_eV_per_atom": 0.34, "dimensions_of_bonding": 3, "is_polar": false, "nearest_neighbours_Å": {"Au–Sb": 2.74, "Au–Au": 2.75, "Sr–Au": 3.36}, "neighbours": {"Sr1": "8 Au at 3.43 Å and 4 Sb at 3.45 Å", "Sr2": "10 Au (4 at 3.36, 2 at 3.37 and 4 at 3.51 Å), 2 Sb at 3.47 Å and 1 Sr at 3.86 Å", "Au1": "2 Au at 2.75 Å, 1 Sb at 2.78 Å and 6 Sr (2 at 3.37 and 4 at 3.43 Å)", "Au2": "1 Sb at 2.74 Å, 2 Au at 2.75 Å and 6 Sr (2 at 3.36, 2 at 3.43 and 2 at 3.51 Å)", "Sb": "3 Au (2 at 2.74 and 1 at 2.78 Å) and 6 Sr (4 at 3.45 and 2 at 3.47 Å)"}, "lowest_mixture_of_other_formulas": [{"formula": "SrAu2", "space_group": "Imma", "share_of_atoms": 0.5, "formation_energy_eV_per_atom": -0.793, "structure_is_from": "the Materials Project"}, {"formula": "SrAuSb", "space_group": "P6_3/mmc", "share_of_atoms": 0.5, "formation_energy_eV_per_atom": -1.019}], "energy_above_that_mixture_meV_per_atom": 43}, "structure": {"cell": {"a": 8.211, "b": 9.533, "c": 16.496}, "sites": [["Sr", "8f", 0.25, 0.25, 0.25], ["Sr", "8g", 0.2352, 0, 0], ["Au", "8i", 0, 0, 0.1676], ["Au", "16m", 0, 0.2492, 0.0833], ["Sb", "8i", 0, 0, 0.336]], "relaxed_in": "r²SCAN", "before_relaxation": {"source": "a calculated one from the Alexandria database", "space_group": "Fmmm", "cell": {"a": 8.245, "b": 9.675, "c": 16.592}, "sites": [["Sr", "8f", 0.25, 0.25, 0.25], ["Sr", "8g", 0.2349, 0, 0], ["Au", "8i", 0, 0, 0.168], ["Au", "16m", 0, 0.2494, 0.084], ["Sb", "8i", 0, 0, 0.3362]]}}, "notes_on_the_results": {"notes": ["The relaxed crystal is itself among the listed phases, one from Alexandria.", "No lower state came from starting with parallel spins."]}, "run_times": {"relaxation_and_ground_state": ["The learned potential PET-MAD, first guess at the structure, which DFT may not use (12 atoms): 15 s on 4 vCPUs (Intel Xeon).", "r²SCAN single point, 3 runs (12 atoms): from 13 s (135 k-points, light settings) to 35 s (252 k-points) on 4 vCPUs, summing to 62 s.", "r²SCAN single point, 2 runs (12 atoms, 135 k-points, spin-polarised, light settings): 9 to 11 s each on 16 vCPUs.", "r²SCAN relaxation (12 atoms, 128 k-points, 6 steps): 11 s on 16 vCPUs (AMD EPYC).", "r²SCAN single point with band energies (12 atoms, 189 k-points, bands at 137 k-points): 19 s on 16 vCPUs (AMD EPYC).", "r²SCAN single point with density of states (12 atoms, 63 k-points, 504-point k-mesh for the density of states): 12 s on 16 vCPUs (AMD EPYC).", "r²SCAN+SOC single point with density of states (12 atoms, 63 k-points, 504-point k-mesh for the density of states): 49 s on 16 vCPUs (Intel Xeon).", "Together these used 35 vCPU-minutes."]}}